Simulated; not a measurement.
{"step": "Si–O + a free H atom → Si• + H–O", "site": "one of the stack's own Si–O bonds", "place": "1.3 Å into the amorphous SiO₂ from interface 1, amorphous HfO₂ under amorphous SiO₂", "stack": "amorphous HfO₂ on amorphous SiO₂", "series": ["the reactions of one bond (at Si134–O83, one of the stack's own Si–O bonds) in a stack of amorphous HfO₂ on amorphous SiO₂, by the reagent"], "model": "The clean cell has 225 atoms and is 11.0 × 11.0 Å in the plane. It repeats 12 Å of amorphous HfO₂ and 12 Å of amorphous SiO₂, with no vacuum. The periodic stack has 12 Å of amorphous HfO₂ and 12 Å of amorphous SiO₂, with two abrupt interfaces and no hydrogen. Both glasses were melted and quenched together, with walls to keep their cations from mixing, on the learned potential NEP89, and then annealed on the learned potential PET-MAD, while a restraint kept the layers from polarising along the normal. This one was chosen from 12 that r²SCAN relaxed, by their energies, gaps, built-in fields and odd coordinations. r²SCAN aged it by keeping whichever of 441 local disturbances lowered it, and relaxed its atoms and its period at a fixed area. It is one model of many possible local structures.", "method": "Plane-wave PAW DFT in our DFT code, with waves that fade out about a cutoff of 510 eV and end at 561, the one k-point (¼, ¼, ¼) and 0.01 eV of Gaussian smearing. A model of springs sketched routes for this step, with its possible partners and the sides from which they meet. PET-MAD and another learned potential followed those, and proposed 2 routes. The meta-GGA r²SCAN took a single point at each one's top, and relaxed the ends of each, with all atoms free in a fixed lattice. It ran a climbing-image nudged elastic band of five inner images on 1 of them. The screened hybrid HSE06 then relaxed that route's ends and band again. The values in the double range-separated hybrid HISS and the long-range corrected hybrid LC-ωPBE are single points on HSE06's structures. The values in r²SCAN+rVV10 and the GGA RPBE are single points on r²SCAN's structures. The periodic images of each stage's fitted dipole are removed by this study's own model of layered dielectrics. Every functional's start, top and end were solved with a search for lower electronic states. This is one step at one site of one model, and another mechanism can be lower. The energies have no vibrations, tunnelling or temperature.", "known_errors": "Against 10 measured activation energies of H₂'s reaction with dangling bonds and of the H's loss, with zero-point terms, HSE06 was 0.35 eV off on average (16% of their size). That missed our marks, but beat predicting no change between like cases. The others' mean misses were: HISS 0.36 eV (17%), r²SCAN 0.39 eV (18%). At the Si and Ge of a channel, its barriers counted from H₂ in the gas were on average 0.33 eV too low (21%), and its energies to free an H atom 0.48 eV too high (18%). Some of the measured barriers count from H₂ dissolved in the oxide, which could move that first error by 0.1 eV (6%) either way. Those are all in Si, SiGe, SiC or SiO₂, and no other material's, passivant's or step's energy was checked. In 162 cases drawn at random, a wider search from another seed found a top over 0.1 eV lower in r²SCAN for 11, by up to 1.05 eV (65% of its barrier). In 124 cases, VASP's r²SCAN barrier on the same structures differed by 0.01 eV on average (0.9%).", "notes": ["In HSE06 and r²SCAN the step between the relaxed ends differs from its name, as O51–Si134 also forms.", "In HSE06 and r²SCAN the program warned that the band's images may be in different electronic states.", "In HSE06 and r²SCAN the program warned that an end may lie above its minimum, which would make the barrier from it too low.", "In HSE06 the path passes a well of at least 1.23 eV, so it is more than one step, and only one of its tops was climbed.", "In HSE06 the path dips at least 1.23 eV under its end on that side of the top, so the barrier from that dip is higher.", "In r²SCAN the path passes a well of at least 0.32 eV, so it is more than one step, and only one of its tops was climbed.", "In r²SCAN the path dips at least 0.32 eV under its end on that side of the top, so the barrier from that dip is higher.", "The two paths differ in whether Hf9–O204 changes, so some of the functionals' spread may come from that.", "In HSE06, HISS, r²SCAN, r²SCAN+rVV10 and RPBE the end has an electron in the stack's own bands, or on atoms further from the site. Its energy then may depend on this thin cell, so no barrier or reaction energy uses it.", "In LC-ωPBE the end has spin or a change of bonds elsewhere in the stack. Its energy then depends on this thin cell, so no barrier or reaction energy uses it."], "conventions": "The reaction energy is the end's less the start's. Each is this route's own local minimum, with the reactants or the products side by side, and their lowest form can lie well under it. Atoms keep their numbers in the clean stack, but for added ones and the site's own H, which follow those, and z runs across the layers. Each near atom is given in one periodic image, so a bond may cross the cell's edge. An IAO charge is an atom's charge in our DFT code's intrinsic atomic orbitals.", "bonds_in_HSE06": {"broken": ["Hf9–O100", "Hf14–O50", "O83–Si134"], "formed": ["Hf2–O105", "Hf11–O69", "Hf20–O50", "O51–Si134", "O83–H226"]}, "barrier_eV": {"HSE06": 1.87, "HISS": 2.13, "LC-ωPBE": 2.21, "r²SCAN": 1.96, "r²SCAN+rVV10": 1.95, "RPBE": 1.68}, "eV over the neutral site alone and a free H atom": {"start": {"HSE06": 0.14, "HISS": 0.13, "LC-ωPBE": 0.14, "r²SCAN": -0.04, "r²SCAN+rVV10": -0.12, "RPBE": 0.26}, "top": {"HSE06": 2.01, "HISS": 2.25, "LC-ωPBE": 2.35, "r²SCAN": 1.92, "r²SCAN+rVV10": 1.83, "RPBE": 1.95}}, "agreement_of_the_functionals": {"spread_of_the_barrier": "0.53 eV, or 28% of HSE06's barrier"}, "paths": {"HSE06": {"distance_along_it_angstrom": [0.0, 1.34, 3.06, 4.97, 6.66, 8.44, 10.4], "uncorrected_energy_eV": [0.0, 0.03, 0.01, 1.87, 0.28, 0.54, 1.51], "lengths_angstrom": {"Hf2–O105": [2.86, 2.47, 2.8, 2.46, 2.42, 2.4, 2.4], "Hf9–O100": [2.79, 3.11, 2.67, 2.55, 2.76, 3.14, 3.26], "Hf11–O69": [3.13, 2.65, 3.17, 3.2, 3.07, 2.75, 2.73], "Hf14–O50": [2.29, 2.89, 2.28, 2.24, 2.35, 2.95, 2.95], "Hf20–O50": [2.96, 2.34, 3.0, 3.01, 3.01, 2.35, 2.35], "O51–Si134": [3.25, 3.19, 3.3, 3.32, 3.4, 3.16, 1.8], "O83–Si134": [1.67, 1.67, 1.67, 1.77, 1.68, 1.68, 2.84], "O83–H226": [3.0, 3.03, 2.95, 1.14, 2.2, 1.63, 0.97]}}, "r²SCAN": {"distance_along_it_angstrom": [0.0, 1.08, 2.27, 3.92, 4.98, 6.11, 7.07], "uncorrected_energy_eV": [0.0, 0.03, -0.02, 1.96, 1.24, 1.54, 1.56], "lengths_angstrom": {"Hf2–O105": [2.84, 2.78, 2.21, 2.22, 2.37, 2.39, 2.39], "Hf9–O100": [2.73, 2.94, 3.15, 3.17, 3.12, 3.24, 3.24], "Hf9–O204": [2.87, 2.7, 2.48, 2.5, 2.58, 2.56, 2.55], "Hf11–O69": [3.11, 2.85, 2.51, 2.68, 2.72, 2.71, 2.68], "Hf14–O50": [2.28, 2.63, 2.89, 2.84, 2.91, 2.91, 2.93], "Hf20–O50": [2.95, 2.53, 2.32, 2.38, 2.35, 2.37, 2.35], "O51–Si134": [3.22, 3.18, 3.15, 3.07, 3.05, 2.53, 1.81], "O83–Si134": [1.67, 1.67, 1.67, 1.76, 1.76, 1.88, 2.83], "O83–H226": [3.23, 2.93, 2.88, 1.17, 1.08, 0.99, 0.97]}}}, "hydrogen's_vibrations_in_r²SCAN": {"moving_atoms_with_all_others_held": ["H226"], "harmonic_modes_per_cm": {"start": [274, 410, 433], "top": ["1823i", 827, 930], "end": [564, 1008, 3517]}, "zero_point_energy_to_add_eV": {"barrier": {"H": 0.04, "D": 0.028}, "reverse_barrier": {"H": -0.207, "D": -0.146}, "reaction_energy": {"H": 0.246, "D": 0.174}}}, "rates": {"about": "Estimates as (kT/h) exp(−barrier/kT), with any zero-point term above, and with no entropy or tunnelling. They are for atoms that already lie as at that end, so the supply of a reactant isn't in them. A barrier under 0.15 eV has none, nor has a path with no top between its ends, or an end that is held or that lies over a dip. The isotope ratio is from the harmonic partition functions of the modes above. An error of 0.1 eV is a factor of 18 at 125 °C, and of 6 at 400 °C.", "forward at 125 °C": {"log10_per_second": {"HSE06": -11.3, "HISS": -14.5, "LC-ωPBE": -15.6, "r²SCAN": -12.4, "r²SCAN+rVV10": -12.3, "RPBE": -8.9}, "spread_in_decades": 6.7, "rate_over_that_with_D_for_every_moving_H": 1.1}, "forward at 400 °C": {"log10_per_second": {"HSE06": -1.2, "HISS": -3.1, "LC-ωPBE": -3.7, "r²SCAN": -1.8, "r²SCAN+rVV10": -1.8, "RPBE": 0.3}, "spread_in_decades": 4.0, "rate_over_that_with_D_for_every_moving_H": 1.3}}, "electrons_in_HSE06": {"gap of amorphous HfO₂, eV": 5.55, "start": {"iao_charges": {"H226": 0.02, "O83": -0.89, "Si134": 1.82}, "hirshfeld_spins": {"H226": 0.72}, "localised orbitals over the valence edge of amorphous HfO₂": [{"eV": -0.1, "spin": "up", "filling": 1.0, "largest_shares": {"H226": 0.25, "O97": 0.19, "O105": 0.11, "O91": 0.06}}, {"eV": -0.08, "spin": "up", "filling": 1.0, "largest_shares": {"H226": 0.28, "O97": 0.18, "O105": 0.09, "O91": 0.07}}, {"eV": 5.3, "spin": "down", "filling": 0.0, "largest_shares": {"H226": 0.51}}]}, "top": {"iao_charges": {"H226": 0.23, "O83": -0.79, "Si134": 1.82}, "hirshfeld_spins": {"Hf34": 0.26, "H226": 0.19, "O83": 0.08, "Hf20": 0.05}, "localised orbitals over the valence edge of amorphous HfO₂": [{"eV": 4.48, "spin": "up", "filling": 1.0, "largest_shares": {"H226": 0.34, "Hf34": 0.17, "O83": 0.07}}]}, "end": {"iao_charges": {"H226": 0.41, "O83": -0.79, "Si134": 1.8}, "hirshfeld_spins": {"Hf2": 0.33, "Hf29": 0.33}}}, "ends_in_HSE06": {"start": [{"atom": "H226", "bonds_angstrom": {}}, {"atom": "O83", "bonds_angstrom": {"Si131": 1.652, "Si134": 1.666, "Hf23": 2.311}, "bond_angles_degrees": [115.6, 120.0, 124.4]}, {"atom": "Si134", "bonds_angstrom": {"O95": 1.603, "O58": 1.609, "O196": 1.619, "O83": 1.666}, "bond_angles_degrees": [102.1, 105.1, 105.6, 109.8, 110.5, 122.0]}], "end": [{"atom": "H226", "bonds_angstrom": {"O83": 0.969}}, {"atom": "O83", "bonds_angstrom": {"H226": 0.969, "Si131": 1.66, "Hf23": 2.326}, "bond_angles_degrees": [99.8, 110.7, 132.7]}, {"atom": "Si134", "bonds_angstrom": {"O58": 1.595, "O196": 1.609, "O95": 1.612, "O51": 1.799}, "bond_angles_degrees": [96.3, 102.2, 108.9, 110.9, 117.2, 119.0]}]}, "near_atoms_in_HSE06_angstrom": {"start": {"H226": [-0.56, -1.39, -0.41], "O83": [0.89, 0.96, 0.76], "O180": [-1.22, 1.17, -0.9], "Si131": [2.01, -0.21, 1.07], "Si134": [-0.18, 1.43, 1.96], "O95": [-0.99, 0.07, 2.23], "O193": [0.6, 0.37, -2.4], "O71": [2.55, -0.63, -0.37], "O61": [1.34, -1.4, 1.91], "Hf23": [0.73, 2.13, -1.23], "Hf34": [-1.46, 0.17, -2.82], "O58": [-1.15, 2.52, 1.27], "Si153": [-2.15, 2.14, 0.03], "Si125": [-2.03, -1.19, 2.2], "O46": [-2.9, -1.34, 0.86], "O91": [0.64, -2.7, -2.05], "O76": [3.09, 0.53, 2.03], "O161": [0.95, 3.64, -0.02], "O196": [0.74, 2.12, 3.1], "O47": [2.73, 2.04, -1.54], "O164": [-3.43, 1.51, 0.78], "O50": [-2.94, -1.12, -2.2], "O69": [-0.65, -1.49, -3.85], "O222": [-2.3, -3.48, -1.26], "Hf20": [-1.15, -3.33, -3.01], "O100": [3.41, -0.68, -3.12], "O51": [-3.03, 2.08, 3.36], "Si129": [-4.08, 2.15, 2.14], "Si155": [1.36, 3.59, 3.55], "O111": [-0.94, 0.07, 5.27], "Hf14": [-4.57, 0.09, -3.27], "Hf9": [3.56, 0.02, -5.82], "Hf11": [0.23, -0.95, -6.8], "Hf2": [-5.21, -5.31, -7.11], "O105": [-4.37, -3.35, -9.01]}, "top, those over 0.1 Å from the start": {"H226": [0.0, 0.0, 0.0], "O83": [0.69, 0.65, 0.63], "O180": [-1.15, 1.41, -0.92], "Si131": [2.0, -0.41, 0.95], "O95": [-0.97, 0.01, 2.37], "O193": [0.7, 0.54, -2.45], "O71": [2.52, -0.72, -0.51], "O61": [1.35, -1.59, 1.8], "Hf23": [0.78, 2.32, -1.4], "Hf34": [-1.44, 0.21, -2.67], "O58": [-1.17, 2.46, 1.38], "Si153": [-2.14, 2.24, 0.07], "Si125": [-2.04, -1.25, 2.29], "O76": [2.99, 0.46, 1.87], "O161": [0.93, 3.54, 0.1], "O196": [0.91, 2.03, 2.96], "O47": [2.81, 2.11, -1.49], "O69": [-0.62, -1.42, -3.77], "Hf20": [-1.1, -3.25, -2.94], "O100": [3.45, -0.55, -3.23], "O51": [-3.16, 2.06, 3.32], "Si129": [-4.17, 2.15, 2.07], "Si155": [1.49, 3.49, 3.51], "O111": [-0.93, -0.06, 5.41], "Hf9": [3.58, 0.05, -5.71], "Hf2": [-5.17, -5.18, -7.17], "O105": [-4.47, -3.51, -8.85]}, "end, those over 0.1 Å from the start": {"H226": [0.11, 0.35, 0.62], "O83": [0.96, 0.82, 0.67], "O180": [-1.12, 1.07, -0.86], "Si131": [2.15, -0.17, 1.26], "Si134": [-1.0, 1.67, 2.55], "O95": [-1.09, 0.1, 2.2], "O71": [2.9, -0.68, -0.04], "O61": [1.41, -1.32, 2.11], "Hf34": [-1.38, 0.12, -2.89], "O58": [-1.23, 2.55, 1.24], "Si153": [-2.12, 2.06, -0.06], "O76": [3.14, 0.7, 2.24], "O161": [0.98, 3.57, 0.04], "O196": [0.3, 2.23, 3.32], "O164": [-3.37, 1.39, 0.76], "O50": [-2.48, -1.44, -2.21], "O69": [-0.49, -1.49, -4.04], "O222": [-2.3, -3.61, -1.18], "Hf20": [-1.16, -3.24, -2.95], "O100": [3.46, -0.77, -2.82], "O51": [-2.6, 2.0, 3.29], "Si129": [-3.96, 2.05, 2.1], "Si155": [1.16, 3.64, 3.65], "O111": [-1.09, 0.15, 5.22], "Hf14": [-4.62, 0.22, -3.39], "Hf9": [3.56, 0.04, -5.98], "Hf11": [0.25, -0.99, -6.62], "Hf2": [-5.21, -5.14, -7.24], "O105": [-4.36, -3.53, -8.81]}}, "other_routes_in_r²SCAN": ["Its end relaxed to the start's bonds, or most of the way."], "run_times": ["r²SCAN relaxation in our DFT code (225 atoms): 109 s on 16 vCPUs (AMD EPYC).", "r²SCAN single point with a search for lower states in our DFT code (225 atoms): 203 s on 16 vCPUs (AMD EPYC).", "sketches of the reaction's routes from a model of springs: 4 s on 2 vCPUs (AMD EPYC).", "searches for saddles and their ends with a learned potential, and not DFT (226 atoms): 48 s on one shared H100.", "r²SCAN single point in our DFT code, 2 runs (226 atoms): 133 to 214 s each on 16 vCPUs (Intel Xeon, Intel Xeon 6975P-C).", "r²SCAN relaxation of a reaction's end in our DFT code, 6 runs (226 atoms): 274 to 863 s each on 16 vCPUs (AMD EPYC, Intel Xeon).", "search of the reaction's routes with the learned potential PET-MAD (226 atoms): 662 s on 16 vCPUs (Intel Xeon).", "r²SCAN elastic band in our DFT code (226 atoms): 3,179 s on 32 vCPUs (AMD EPYC).", "r²SCAN single point with a search for lower states in our DFT code, 3 runs (226 atoms): 14 to 29 s each on one H100.", "HSE06 relaxation in our DFT code (225 atoms): 633 s on 16 vCPUs (AMD EPYC).", "HSE06 single point with a search for lower states in our DFT code (225 atoms): 48 s on one H200.", "HSE06 relaxation of a reaction's end in our DFT code, 2 runs (226 atoms): 35 to 54 s each on one H100.", "HSE06 elastic band in our DFT code (226 atoms): 781 s on one H100.", "HSE06 single point with a search for lower states in our DFT code, 3 runs (226 atoms): 45 to 53 s each on one H100.", "HISS single point with a search for lower states in our DFT code, 3 runs (226 atoms): 57 to 69 s each on one H100.", "HISS single point with a search for lower states in our DFT code (225 atoms): 75 s on one H200.", "RPBE single point with a search for lower states in our DFT code, 3 runs (226 atoms): 13 to 21 s each on one H100.", "RPBE single point with a search for lower states in our DFT code (225 atoms): 91 s on 16 vCPUs (AMD EPYC).", "r²SCAN+rVV10 single point with a search for lower states in our DFT code, 3 runs (226 atoms): 15 to 28 s each on one H100.", "r²SCAN+rVV10 single point with a search for lower states in our DFT code (225 atoms): 117 s on 16 vCPUs (AMD EPYC).", "LC-ωPBE single point with a search for lower states in our DFT code, 4 runs (225 to 226 atoms): 102 to 128 s each on one H100.", "r²SCAN displacements of hydrogen in our DFT code, 3 runs (226 atoms): 365 to 771 s each on 16 vCPUs (AMD EPYC)."]}